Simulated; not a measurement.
{"formula": "C10H10HgI2N4", "space_group": "P-1", "property": "band gap", "method": {"name": "HSE06, without phonons or spin–orbit coupling, but for the values that name the coupling", "program": "dft", "known_error": ""}, "notes": ["The change that spin–orbit coupling makes to the gap is from HSE06 made self-consistent with it.", "Coordinates of k are in the reciprocal axes of the conventional cell."], "values": {"band_gap_eV": 2.36, "gap_type": "direct", "valence_top_at": "zone-boundary point k = (0, 0.5, −0.5)", "conduction_bottom_at": "zone-boundary point k = (0, 0.5, −0.5)", "least_direct_gap_eV": 2.36, "band_gap_with_spin_orbit_eV": 2.17, "least_direct_gap_with_spin_orbit_eV": 2.17}, "structure": {"cell": {"a": 7.247, "b": 10.312, "c": 10.6, "alpha": 115.02, "beta": 92.2, "gamma": 100.92}, "sites": [["Hg", "2i", 0.2035, 0.1786, 0.1077], ["C", "2i", 0.0956, 0.8219, 0.4599], ["C", "2i", 0.1069, 0.8225, 0.3289], ["C", "2i", 0.12, 0.7003, 0.4789], ["C", "2i", 0.1421, 0.7023, 0.2168], ["C", "2i", 0.1553, 0.5789, 0.367], ["C", "2i", 0.1677, 0.5801, 0.236], ["C", "2i", 0.2995, 0.3483, 0.9207], ["C", "2i", 0.3497, 0.4632, 0.7543], ["C", "2i", 0.3649, 0.1375, 0.8011], ["C", "2i", 0.3903, 0.2145, 0.7212], ["N", "2i", 0.2122, 0.4565, 0.1306], ["N", "2i", 0.2521, 0.4687, 0.0201], ["N", "2i", 0.309, 0.2217, 0.924], ["N", "2i", 0.3494, 0.3469, 0.7976], ["H", "2i", 0.0683, 0.9164, 0.5477], ["H", "2i", 0.0907, 0.9178, 0.3141], ["H", "2i", 0.113, 0.7012, 0.5812], ["H", "2i", 0.153, 0.7024, 0.1153], ["H", "2i", 0.1776, 0.4837, 0.3798], ["H", "2i", 0.2179, 0.439, 0.6873], ["H", "2i", 0.3862, 0.0291, 0.7769], ["H", "2i", 0.4684, 0.4701, 0.6959], ["H", "2i", 0.4345, 0.1859, 0.6186], ["H", "2i", 0.3627, 0.5665, 0.8472], ["I", "2i", 0.1943, 0.8513, 0.9285], ["I", "2i", 0.3864, 0.2349, 0.3574]], "relaxed_in": "r²SCAN+rVV10", "starting_structure": "a measured one from the Crystallography Open Database"}, "ground_state": {"method": "r²SCAN+rVV10", "program": "dft", "energy_above_hull_meV_per_atom": 260, "band_gap_eV": 1.68, "band_gap_with_spin_orbit_eV": 1.5, "magnetic_order": "none"}, "notes_on_the_results": {"notes": ["The conduction bands are as low at Γ, to within 0.01 eV.", "The remaining notes are on the crystal's structure and ground state.", "Its volume ends 6% smaller than in the measured structure from which it began. The calculation leaves out thermal and zero-point expansion."]}, "run_times": {"this_property": ["HSE06 single point with band energies, 2 runs (54 atoms): 22 s (8 k-points, bands at 2 k-points) and 75 s (18 k-points, bands at 6 k-points) on 32 vCPUs.", "HSE06+SOC single point with band energies (54 atoms, 8 k-points, bands at 2 k-points): 2.5 min on 32 vCPUs (AMD EPYC).", "Together these used 2.2 vCPU-hours."]}}